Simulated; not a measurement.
{"formula": "GaSb", "space_group": "P6_3mc", "property": "Seebeck coefficient against doping and temperature", "of": {"carriers": "holes"}, "method": {"name": "Boltzmann equation at a constant relaxation time, on r²SCAN's bands with spin–orbit coupling and without rVV10", "program": "The DFT code and BoltzTraP2 26.3.1", "known_error": "In our tests on 18 doped crystals with gaps under 1 eV in r²SCAN, it missed 76 measured coefficients by 24 μV/K in the median, and nine in ten by under 100."}, "notes": ["The undoped values hang on the gap, and the coefficient above all on the assumption that electrons and holes have the same relaxation time. At 300 K they hold only for a perfect crystal, since a real one's defects can outnumber so few carriers.", "Each mass is that of one parabolic band with as many holes and the same conductivity or Seebeck coefficient. Those are of the holes alone, and count the undoped crystal's own among them.", "The values without an axis are for grains of all orientations side by side.", "While one sign of carrier conducts, the coefficient depends on how the relaxation time changes with energy, and not on its length. The second set of values has scattering in proportion to the density of states, which in doped crystals missed measurements by more, nearly always falling short, and sometimes had the wrong sign.", "Doping only moves the Fermi level in the static crystal's bands, which is crude at 10²¹ per cm³. Phonon drag and polarons are left out, and whether the crystal can be so doped or so heated isn't calculated.", "The remaining notes are on the crystal's structure and ground state.", "The ground state's two gaps alone don't show whether spin–orbit coupling has inverted the bands.", "With spin–orbit coupling a gap in r²SCAN+rVV10 is usually too narrow, unless the bands are inverted, so it needn't be nearer the real one than the gap without."], "caution": "Some of these results are doubtful; see the notes after them.", "structure": {"cell": {"a": 4.301, "c": 7.094}, "sites": [["Ga", "2b", "1/3", "2/3", 0], ["Sb", "2b", "1/3", "2/3", 0.3737]], "relaxed_in": "r²SCAN+rVV10", "starting_structure": "a calculated one from the Materials Project"}, "values": {"net_doping_per_cm3": [1e+18, 1e+19, 1e+20, 1e+21], "seebeck_coefficient_microvolt_per_K": {"300 K": [277, 135, 66, null], "600 K": [-8, 232, 120, null], "900 K": [-139, 85, 160, null]}, "seebeck_coefficient_with_scattering_by_density_of_states_microvolt_per_K": {"300 K": [181, 38, 36, null], "600 K": [-77, 107, 60, null], "900 K": [-132, -20, 78, null]}, "seebeck_coefficient_by_axis_microvolt_per_K": {"a": {"300 K": [268, 126, 62, null], "600 K": [-41, 216, 114, null], "900 K": [-152, 59, 154, null]}, "c": {"300 K": [338, 181, 77, null], "600 K": [191, 288, 133, null], "900 K": [null, 174, 174, null]}}, "conductivity_over_relaxation_time_1e18_per_ohm_m_s": {"300 K": [0.14, 0.96, 6.4, null], "600 K": [0.26, 0.81, 6.3, null], "900 K": [1.1, 1.2, 6.1, null]}, "conductivity_over_relaxation_time_by_axis_1e18_per_ohm_m_s": {"a": {"300 K": [0.18, 1.2, 6.8, null], "600 K": [0.34, 0.95, 6.7, null], "900 K": [1.4, 1.4, 6.5, null]}, "c": {"300 K": [0.051, 0.49, 5.5, null], "600 K": [0.11, 0.52, 5.4, null], "900 K": [0.6, 0.77, 5.4, null]}}, "undoped_seebeck_coefficient_microvolt_per_K": {"300 K": -121, "600 K": -157, "900 K": -164}, "undoped_seebeck_coefficient_with_scattering_by_density_of_states_microvolt_per_K": {"300 K": -67, "600 K": -169, "900 K": -142}, "undoped_seebeck_coefficient_by_axis_microvolt_per_K": {"a": {"300 K": -146, "600 K": -178, "900 K": -174}, "c": {"300 K": 175, "600 K": null, "900 K": null}}, "undoped_conductivity_over_relaxation_time_1e18_per_ohm_m_s": {"300 K": 0.012, "600 K": 0.29, "900 K": 1.2}, "undoped_conductivity_over_relaxation_time_by_axis_1e18_per_ohm_m_s": {"a": {"300 K": 0.016, "600 K": 0.39, "900 K": 1.5}, "c": {"300 K": 0.0027, "600 K": 0.096, "900 K": 0.61}}, "undoped_carriers_of_each_sign_per_cm3": {"300 K": 3.3e+16, "600 K": 9.9e+17, "900 K": 4.9e+18}, "fermi_level_below_the_valence_band_top_eV": {"300 K": [-0.02, 0.06, 0.21, null], "600 K": [-0.09, 0.01, 0.19, null], "900 K": [-0.11, -0.05, 0.17, null]}, "conductivity_mass_in_electron_masses": {"300 K": [0.21, 0.29, 0.44, null], "600 K": [0.33, 0.36, 0.45, null], "900 K": [0.4, 0.41, 0.46, null]}, "seebeck_mass_in_electron_masses": {"300 K": [0.19, 0.25, 0.49, null], "600 K": [0.31, 0.34, 0.48, null], "900 K": [0.41, 0.42, 0.5, null]}, "highest_power_factor_over_relaxation_time_1e10_W_per_m_K2_s": {"300 K": 2.8, "600 K": 9.1, "900 K": 17}, "doping_at_that_power_factor_per_cm3": {"300 K": 8e+19, "600 K": 1e+20, "900 K": 3e+20}, "seebeck_coefficient_at_that_power_factor_microvolt_per_K": {"300 K": 73, "600 K": 106, "900 K": 110}, "with_a_coefficient_of_at_least_100_microvolt_per_K": {"highest_power_factor_over_relaxation_time_1e10_W_per_m_K2_s": {"300 K": 2.3}, "doping_at_that_power_factor_per_cm3": {"300 K": 3e+19}, "seebeck_coefficient_at_that_power_factor_microvolt_per_K": {"300 K": 100}}, "gap_of_these_bands_eV": 0.22}, "ground_state": {"method": "r²SCAN+rVV10", "program": "dft", "energy_above_hull_meV_per_atom": 12, "magnetic_order": "none"}, "notes_on_the_results": {"notes": ["The undoped crystal's own electrons and holes change the coefficient by 10 μV/K or more up to 10¹⁹ per cm³ at 600 K and up to 10¹⁹ at 900 K, and the second set's often at heavier doping and lower temperature too. Those values, of which some even have their sign reversed, hang on the gap, and on giving electrons and holes the same relaxation time. r²SCAN usually makes a gap too narrow. HSE06 gives these bands a gap of 0.50 eV.", "The bands have a gap of 0.22 eV, against a gap of 0.45 eV without spin–orbit coupling.", "Within 0.3 eV of their top, the valence bands have maxima at Γ (one valley).", "The sums count the calculated bands' states within 1.2 eV of the band edges, with BoltzTraP2's limit on the Fermi function's argument (fd._FD_XMAX) set to 60. For the second set, our script finds the mean squared velocity at each energy in bins of 0.005 meV, on up to eight randomly shifted k-meshes.", "BoltzTraP2 interpolated the bands from 144 k-points that symmetry leaves distinct, and misses further points near the edges by about 2 meV. As a check, the sums were repeated with those further points in the interpolation, and on a coarser mesh of the interpolated bands, each time with other random shifts. That changes the given tables of Seebeck coefficients and conductivities by 6% or less, with a coefficient's size taken as at least 86 μV/K and at most 500. Any that it changes by over 10%, or doesn't give, is null, as is an axis's coefficient wherever its conductivity is. So is any mass or power factor that rests on one, or itself changes by over 10%, or whose best doping isn't settled.", "A Seebeck coefficient is also null where the Fermi level would lie over 0.5 eV beyond the gap, which wasn't calculated.", "The highest power factor is sought among the dopings of 10¹⁷ to 10²¹ per cm³ that give the coefficient the carriers' own sign, and leave the Fermi level within 0.5 eV of the gap. At 300 K its coefficient is under 100 μV/K in size, so the carriers' own conduction of heat would leave a poor thermoelectric.", "The remaining notes are on the crystal's structure and ground state.", "The crystal lies 12 meV per atom above another structure of this formula, one from the Materials Project in space group F-43m.", "In r²SCAN+rVV10, a gap as narrow as this crystal's is often half the real one, or less."]}, "run_times": {"this_property": ["r²SCAN single point, 2 runs (4 atoms): 6 s (108 k-points) and 9 s (486 k-points) on 4 vCPUs.", "r²SCAN single point with band energies, 2 runs (4 atoms, 245 k-points): 7 s (bands at 15 k-points) and 12 s (bands at 112 k-points) on 4 vCPUs (Intel Xeon).", "r²SCAN+SOC single point with band energies, 3 runs (4 atoms, 196 k-points): from 14 s (bands at 15 k-points) to 19 s (bands at 48 k-points) on 4 vCPUs (AMD EPYC), summing to 47 s.", "r²SCAN+SOC single point with band energies (4 atoms, 196 k-points, bands at 94 k-points): 10 s on 16 vCPUs (AMD EPYC).", "BoltzTraP2, band interpolation and Boltzmann transport, 3 runs (4 atoms, 10 bands): from 47 s to 64 s (both of those: 144 irreducible k-points) on 4 vCPUs (AMD EPYC), summing to 2.7 min.", "BoltzTraP2, band interpolation and search for valleys (4 atoms, 10 bands, 144 irreducible k-points): 25 s on 4 vCPUs (AMD EPYC).", "Together these used 20 vCPU-minutes."]}}